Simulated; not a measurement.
{"step": "CH2CHCH(CH2)O* → CH2CHCHCH2* + O*", "face": "Mo(110)", "about": "Part of a network of reactions for the thermal atomic layer deposition of Mo on itself. The slab was cut from the crystal at rev-vdW-DF2's lattice (a = 3.149 Å), and is 6.7 Å thick, with its lowest 50% of atoms held. In rev-vdW-DF2's tests of this slab with Cl, CO and an adatom, a finer k-mesh than the energies' moved an energy of adsorption by up to 0.03 eV (1.5%), a wider cell (where the site was the same) by 0.02 eV (0.8%), and more held layers by 0.02 eV (0.9%), where the percentages are of those energies' mean size. ", "method": "Plane-wave PAW DFT in our DFT code. rev-vdW-DF2 made the structures and vibrations, from starts that learned potentials proposed, and r²SCAN+rVV10, optB88-vdW and RPBE are single points on those structures. optB88-vdW is close kin to rev-vdW-DF2, so their agreement shows little, and RPBE has no dispersion, so it binds large fragments too weakly. A star marks what is adsorbed. Each fragment is alone in its cell on a clean face, where a film that grows is crowded and rough. Energies are electronic, with no zero-point energy unless they say so. The slab is Mo64, with its lowest 32 atoms held, in a cell of 1.12 nm² by 22.5 Å, with a dipole correction. Its k-mesh is 2×2 shifted for structures and 3×3 for energies, which are extrapolated from a Gaussian smearing of 0.2 eV. Each energy had a search for lower electronic states. rev-vdW-DF2's also tested for a magnet, and the other methods have spin only where it found one. Wavenumbers are with the slab held still, so by the reduced mass the stretch of a bond to one of its atoms is too low, by up to about half where that atom is much the lighter. Reactants and products are each at their lowest found, and apart, from runs that aren't among those timed here. Atoms count as bonded within 1.22 times the sum of their covalent radii plus 0.1 Å, and hollows of different stacking aren't told apart.", "search": "The learned potential PET-MAD began 18 scans and 40 guesses with the bonds half made, and refined the lowest, which it also tried at 24 other places. Another learned potential climbed from 32 copies of the lowest tops. DFT tried 3 of the lowest paths, and a lower one may exist. Moves between sites and conformers are taken to be faster than the step. One calculator jumped between all these structures, which is the likely cause of any warning on its trajectory's energy.", "known_errors": ["Against 15 barriers of small molecules on Ru, Rh, Ir and NiAl, derived from measurements (three are those of functionals that match molecular beams, one of them RPBE), the mean absolute error was 0.41 eV (46% of the mean size) in rev-vdW-DF2, 0.50 (55%) in r²SCAN+rVV10, 0.35 (39%) in optB88-vdW and 0.16 (18%) in RPBE. On average rev-vdW-DF2 put the 7 from the gas 0.56 eV (77%) too low, the 5 splittings on the surface 0.29 eV (31%) too low and the 3 recombinations 0.28 eV (22%) too high. In rev-vdW-DF2, 29 differences between them of over 0.2 eV (0.87 on average) were 58% off, and 86% had the right sign. So rev-vdW-DF2 missed our pass mark (0.2 eV and 25%, with differences under 50% off and 85% right in sign). RPBE met it. Trends between faces are barely tested. No measured case had a halogen, a precursor or a large ligand, or was on Mo or a silicide.", "A random 162 steps were searched again on PET-MAD alone, about three times as hard and from another seed. In rev-vdW-DF2 its top was over 0.1 eV lower (about 14% of a typical barrier) in 24, and that much higher in 11. Only 10 of the lower ones were converged saddles that lead to the products, and those were at most 0.5 eV lower.", "As a test of the program alone, VASP made r²SCAN+rVV10 single points on the same structures for 1099 steps of smaller fragments without spin. Its barriers differed from our DFT code's by a mean 0.004 eV (0.6% of their mean size), and by at most 0.03."], "outcome": "The top is a saddle that was converged on DFT's forces, with a negative curvature along its mode. DFT relaxations from its two sides gave the structures before and after it. Those could stop at 0.05 eV/Å, so either may be a shelf and no true minimum.", "top_above_the_reactants_eV": {"rev-vdW-DF2": 0.08, "r²SCAN+rVV10": 0.11, "optB88-vdW": 0.06, "RPBE": 0.09, "range": "0.05 eV, of values near zero (0.05 eV without RPBE)"}, "reaction_energy_eV": {"rev-vdW-DF2": -1.9, "r²SCAN+rVV10": -1.98, "optB88-vdW": -1.87, "RPBE": -1.93, "range": "0.11 eV, 6% of their mean size (0.11 eV without RPBE)", "signs": "agree"}, "rates": {"about": "By transition-state theory, at kT/h over the highest in free energy of the top and the two sides, with no tunnelling, diffusion or count of equivalent paths. Where two fragments meet, a constant is per site, and is to be multiplied by both coverages. The adsorbate's atoms vibrate harmonically on a rigid slab, with imaginary modes and those under 50 cm⁻¹ raised to that, which understates the entropy of what is loosely bound.", "°C": [200, 300, 400], "forward": {"rev-vdW-DF2_zero_point_change_to_the_top_eV": -0.04, "rev-vdW-DF2_prefactor_over_the_top_at_300_°C_per_s": "8.2e+12", "log10_rate_constant_per_s": {"rev-vdW-DF2": [12.5, 12.6, 12.7], "r²SCAN+rVV10": [12.2, 12.3, 12.5], "optB88-vdW": [12.6, 12.7, 12.8], "RPBE": [12.4, 12.5, 12.6], "range": [0.4, 0.4, 0.3], "range_without_RPBE": [0.4, 0.4, 0.3]}}, "backward": {"rev-vdW-DF2_zero_point_change_to_the_top_eV": 0.04, "rev-vdW-DF2_prefactor_over_the_top_at_300_°C_per_s": "5.9e+12", "log10_rate_constant_per_s": {"rev-vdW-DF2": [-8.8, -5.0, -2.4], "r²SCAN+rVV10": [-9.9, -6.0, -3.2], "optB88-vdW": [-8.3, -4.6, -2.0], "RPBE": [-9.2, -5.4, -2.7], "range": [1.6, 1.4, 1.2], "range_without_RPBE": [1.6, 1.4, 1.2]}}}, "in_rev-vdW-DF2": {"apart": {"CH2CHCH(CH2)O*": "C to 2 Mo (×2); C to 1 Mo (×2); O to 3 Mo", "CH2CHCHCH2*": "C to 3 Mo; H to 1 Mo (×2); C to 1 Mo; C to 2 Mo (×2)", "O*": "O to 3 Mo"}, "along_the_path": {"before": {"eV_against_the_top_on_the_structures_mesh": -0.08, "parting_C6–O11_Å": 1.52, "bonded": "C to 2 Mo (×2); C to 1 Mo (×2); O to 3 Mo"}, "top": {"eV_against_the_top_on_the_structures_mesh": 0.0, "parting_C6–O11_Å": 1.76, "bonded": "C to 2 Mo (×3); H to 1 Mo; O to 3 Mo"}, "after": {"eV_against_the_top_on_the_structures_mesh": -1.63, "parting_C6–O11_Å": 3.35, "bonded": "C to 1 Mo (×2); C to 2 Mo (×2); H to 1 Mo; O to 3 Mo"}}, "at_the_top": {"bonds_to_the_slab_Å": {"C1–Mo(s)": [2.31, 2.41], "C4–Mo(s)": [2.21, 2.68], "C8–Mo(s)": [2.35, 2.43], "H10–Mo(s)": [2.15], "O11–Mo(s)": [2.13, 2.13, 2.17]}, "own_bonds_Å": {"C1–C4": 1.47, "C4–C6": 1.48, "C6–C8": 1.48, "C6–O11": 1.76}, "bader_charge_e": -1.66, "bader_charges_e": {"C1": -0.34, "C4": -0.26, "C6": 0.19, "C8": -0.35, "O11": -1.03}, "work_function_eV": {"clean": 4.84, "with_it": 4.15}, "d_band_centre_of_the_bonded_atoms_when_clean_eV": -0.21, "largest_move_of_a_slab_atom_Å": 0.22, "wavenumbers_cm-1": "456i 140 190 218 319 326 348 392 393 460 513 587 603 683 767 872 974 985 1007 1034 1060 1093 1125 1208 1299 1345 1365 2615 2731 2795 2973 2990 2997", "structure_Å": "C1 0.00 0.00 1.98; H2 0.17 -0.94 2.51; H3 -1.02 0.40 2.19; C4 1.06 1.02 2.05; H5 0.79 2.07 2.32; C6 2.41 0.58 2.47; H7 2.49 -0.01 3.39; C8 3.53 1.46 2.09; H9 4.43 1.36 2.72; H10 3.21 2.54 2.17; O11 2.67 -0.78 1.38; Mo(s) -1.39 0.17 0.02; Mo(s) 1.27 0.13 0.05; Mo(s) 0.45 2.68 0.04; Mo(s) 4.17 0.23 0.19; Mo(s) 3.21 2.70 0.02; Mo(s) 2.37 -2.44 0.07"}}, "run_times": ["a search for a fragment's poses with the learned potential PET-MAD (75 atoms): 581 s on 16 vCPUs (AMD EPYC).", "a search for a step's saddles with the learned potential PET-MAD (75 atoms): 821 s on 16 vCPUs (AMD EPYC).", "rev-vdW-DF2 search for a saddle and its ends in our DFT code, with the learned potential PET-MAD choosing the steps (75 atoms): 1,336 s on 16 vCPUs (AMD EPYC).", "rev-vdW-DF2 relaxation of a slab in our DFT code (64 atoms): 29 s on 16 vCPUs (AMD EPYC).", "rev-vdW-DF2 single point on a slab in our DFT code, with a search for lower electronic states, 3 runs (64 to 75 atoms): 19 to 314 s each on 16 vCPUs (AMD EPYC).", "r²SCAN+rVV10 single point on a slab in our DFT code, with a search for lower electronic states, 2 runs (64 to 75 atoms): 123 to 194 s each on 16 vCPUs (AMD EPYC).", "optB88-vdW single point on a slab in our DFT code, with a search for lower electronic states, 2 runs (64 to 75 atoms): 37 to 45 s each on 16 vCPUs (AMD EPYC).", "RPBE single point on a slab in our DFT code, with a search for lower electronic states, 2 runs (64 to 75 atoms): 32 to 52 s each on 16 vCPUs (AMD EPYC).", "searches for saddles and their ends with a learned potential, and not DFT (75 atoms): 12 s on one shared H100.", "rev-vdW-DF2 force constants of an adsorbate by finite differences in our DFT code, 2 runs (75 atoms): 470 s each on 16 vCPUs (AMD EPYC)."]}